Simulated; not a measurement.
{"material": "amorphous Sn₃₉Zn₃₁In₃₀ oxide", "family": "amorphous oxide semiconductors", "design": {"base": "Sn", "second": "Zn", "second_percent": 31, "third": "In", "third_percent": 30, "fourth": null, "fourth_percent": 0}, "nominal_atomic_percent": {"In": 11.81, "O": 60.63, "Sn": 15.35, "Zn": 12.2}, "method": "One cell of this glass, which learned potentials quenched from the melt and DFT then relaxed. One cell's values scatter about the glass's. Springs kept the hot anions from pairing. So fast a quench leaves more disorder than a real glass has, and the composition may really crystallise or unmix. VASP then calculated the cells in r²SCAN+rVV10 at one k-point, without spin. A cell counts as relaxed if no force is over 0.15 eV/Å. A learned potential proposes how the ions follow a strain or a field, and directions in which it slides are pinned. That can leave one cell's modulus a fifth too high. The moduli are Voigt's averages, an upper bound. Neighbours are counted within 1.32 times the cation's usual distance to its three nearest anions, and their means are over the cations. The mean bond length averages each kind of bond's median. The formation energy is from the elements' crystals and molecules, whose runs had their own cutoff and k-meshes, with no correction. The electrons' responses are plain r²SCAN's. ε∞ is from our DFT code, by perturbation theory on a 3×3×3 mesh, with the cells as VASP had relaxed them. The ions' part of κ is VASP's, with Born charges from a finite field at one k-point. The spectrum is VASP's, of independent electrons on a 3×3×3 mesh, with the empty bands raised by HSE06's shift. Tauc's line is fitted where α is 30,000 to 200,000 per cm, and no gap is given where it ends well below the cells' lowest transitions. The index is at 633 nm, from our DFT code's ε∞, with that spectrum's dispersion.", "check_against_measurements": {"summary": "Against measurements on dense films and bulk glasses of oxides and oxynitrides, this method's mean error, and its root-mean-square error in a change, were: density 1% low and 5% (45 cases); Young's modulus 18% low and 21% (29 cases); index 1% high and 3% (34 cases); dielectric constant κ 3% low and 37% (76 cases); Tauc gap 13% low and 23% (31 cases, and 1 with no value). Over amorphous materials of all sorts, they were 1% high and 2% for 50 bond lengths, and 1% high and 13% for 53 coordination numbers. No formation energy or thermal conductivity was compared. Those cases had ε∞ from VASP's finite field at one k-point, so the index and κ with our DFT code's ε∞ haven't been compared with measurements.", "properties": {"density": {"bar": "met", "least_change_taken_as_resolved": "12%"}, "Young's modulus": {"bar": "missed, with an error in a change of 21% (23% among films), against a bar of 11% and 64% for predicting no change", "least_change_taken_as_resolved": "26%"}, "refractive index": {"bar": "missed, with an error in a change of 4.1% among films, against a bar of 3.5% and 19% for predicting no change", "least_change_taken_as_resolved": "7%"}, "dielectric constant κ": {"bar": "missed, with an error in a change of 37% (45% among films), against a bar of 15% and 90% for predicting no change", "least_change_taken_as_resolved": "57%"}, "mean bond length": {"bar": "missed, with an error in a change of 2.7% among films, against a bar of 2% and 22% for predicting no change", "least_change_taken_as_resolved": "4%"}, "mean coordination number": {"bar": "missed, with an error in a change of 13% (15% among films), against a bar of 10% and 69% for predicting no change", "least_change_taken_as_resolved": "17%"}}}, "atoms_in_the_cell": {"In": 12, "O": 62, "Sn": 16, "Zn": 12}, "density_g_per_cm3": 6.625, "youngs_modulus_gpa": 111.581, "mean_coordination": 5.3, "mean_bond_length_angstrom": 2.069, "formation_energy_ev_per_atom": -1.749, "static_dielectric_constant": 15.854, "refractive_index": 2.185, "bulk_modulus_gpa": 119.745, "shear_modulus_gpa": 41.489, "electronic_dielectric_constant": 4.47, "hse06_gap_between_levels_at_gamma_ev": 2.158, "failures": [], "structure_from_the_learned_potential": {"cubic_cell_side_angstrom": 10.841, "positions_angstrom": {"In": [[10.323, 1.784, 8.426], [1.392, 2.422, 5.709], [6.574, 6.282, 10.349], [4.569, 0.192, 0.111], [3.415, 7.953, 9.447], [2.338, 0.494, 8.214], [4.073, 5.751, 3.725], [2.889, 5.186, 0.484], [4.083, 8.297, 1.74], [1.494, 2.108, 0.263], [9.049, 1.319, 0.918], [9.231, 6.252, 5.601]], "O": [[2.009, 1.318, 4.029], [10.317, 2.004, 2.454], [10.368, 5.181, 8.655], [0.82, 0.601, 9.62], [0.972, 3.055, 7.625], [5.324, 6.114, 5.384], [5.125, 3.957, 3.162], [5.426, 7.439, 3.224], [8.398, 2.069, 7.687], [2.958, 9.359, 7.916], [8.065, 10.825, 2.37], [10.796, 3.802, 4.722], [6.155, 2.493, 8.978], [10.636, 6.74, 3.963], [2.087, 6.375, 9.714], [9.417, 7.715, 7.213], [6.202, 0.525, 6.805], [0.416, 0.563, 6.955], [7.874, 7.619, 4.657], [0.386, 8.848, 8.969], [8.223, 5.011, 3.899], [1.358, 4.039, 10.319], [5.772, 3.599, 6.47], [10.25, 4.896, 1.672], [4.798, 4.278, 0.01], [7.918, 2.928, 1.823], [1.342, 6.098, 6.758], [1.359, 0.342, 1.305], [2.778, 9.353, 3.108], [6.633, 9.915, 4.273], [2.845, 4.008, 4.699], [6.242, 5.556, 8.398], [0.755, 8.078, 1.416], [7.309, 8.219, 9.994], [6.272, 8.399, 7.007], [10.021, 2.576, 10.379], [3.318, 1.536, 9.915], [3.851, 6.989, 7.578], [7.907, 4.399, 10.006], [2.992, 6.419, 2.09], [3.448, 4.18, 8.072], [7.391, 1.999, 4.389], [9.088, 10.267, 5.548], [8.258, 4.672, 6.506], [5.381, 10.396, 9.15], [6.821, 5.561, 1.413], [4.073, 9.1, 5.571], [10.578, 9.663, 3.388], [0.957, 8.914, 5.736], [9.646, 10.136, 0.381], [2.959, 9.436, 0.044], [4.641, 1.209, 4.196], [9.464, 6.626, 10.654], [5.671, 9.841, 1.47], [2.468, 6.943, 4.577], [7.374, 0.526, 10.671], [5.29, 1.741, 1.619], [3.143, 1.263, 6.495], [4.71, 7.18, 10.838], [8.663, 10.28, 8.253], [2.607, 3.267, 1.671], [8.346, 8.144, 2.105]], "Sn": [[9.528, 3.695, 3.101], [1.162, 8.212, 3.463], [7.413, 3.877, 8.12], [7.029, 0.666, 8.68], [6.328, 0.74, 3.123], [8.636, 9.369, 3.803], [10.323, 9.595, 7.062], [6.132, 3.69, 1.384], [5.872, 8.159, 5.091], [4.781, 5.301, 7.103], [0.765, 9.685, 0.064], [9.855, 4.636, 10.538], [7.701, 9.471, 0.64], [3.484, 2.651, 3.298], [1.515, 4.884, 8.384], [2.501, 7.877, 6.412]], "Zn": [[1.169, 5.365, 4.865], [7.899, 0.877, 5.875], [3.243, 10.603, 4.584], [7.77, 8.481, 8.123], [10.009, 6.961, 1.625], [7.306, 6.582, 2.921], [10.302, 7.156, 9.003], [0.553, 0.513, 3.026], [4.376, 3.064, 9.388], [4.929, 1.881, 6.24], [4.933, 9.782, 7.342], [7.056, 3.877, 4.998]]}}, "structure_relaxed_by_dft": {"cubic_cell_side_angstrom": 10.82, "positions_angstrom": {"In": [[10.28, 1.761, 8.396], [1.417, 2.42, 5.712], [6.652, 6.304, 10.326], [4.522, 0.194, 0.13], [3.449, 7.917, 9.429], [2.336, 0.476, 8.22], [4.076, 5.736, 3.718], [2.862, 5.161, 0.501], [4.1, 8.272, 1.731], [1.449, 2.106, 0.286], [9.034, 1.319, 0.905], [9.23, 6.243, 5.602]], "O": [[2.015, 1.312, 4.025], [10.35, 2.02, 2.396], [10.335, 5.191, 8.641], [0.794, 0.595, 9.604], [0.945, 3.059, 7.613], [5.339, 6.093, 5.373], [5.126, 3.955, 3.147], [5.42, 7.421, 3.217], [8.362, 2.069, 7.65], [2.943, 9.324, 7.907], [8.07, 0.0, 2.376], [10.794, 3.771, 4.697], [6.129, 2.491, 8.964], [10.614, 6.725, 3.956], [2.095, 6.358, 9.7], [9.402, 7.714, 7.198], [6.193, 0.507, 6.791], [0.433, 0.57, 6.924], [7.866, 7.602, 4.667], [0.387, 8.83, 8.947], [8.221, 5.0, 3.888], [1.32, 4.035, 10.307], [5.768, 3.584, 6.461], [10.223, 4.895, 1.667], [4.751, 4.25, 0.015], [7.901, 2.917, 1.812], [1.32, 6.09, 6.738], [1.394, 0.325, 1.305], [2.787, 9.328, 3.095], [6.624, 9.894, 4.264], [2.864, 3.988, 4.711], [6.226, 5.547, 8.393], [0.745, 8.041, 1.394], [7.29, 8.258, 9.951], [6.247, 8.381, 7.002], [9.987, 2.569, 10.34], [3.273, 1.537, 9.916], [3.84, 6.959, 7.558], [7.88, 4.354, 9.999], [2.981, 6.413, 2.09], [3.425, 4.168, 8.04], [7.4, 2.01, 4.366], [9.075, 10.246, 5.539], [8.255, 4.67, 6.499], [5.336, 10.399, 9.141], [6.806, 5.553, 1.407], [4.061, 9.07, 5.556], [10.569, 9.634, 3.379], [0.96, 8.905, 5.714], [9.635, 10.113, 0.386], [2.96, 9.399, 0.043], [4.644, 1.205, 4.204], [9.342, 6.604, 10.626], [5.669, 9.835, 1.481], [2.473, 6.92, 4.569], [7.353, 0.54, 10.652], [5.245, 1.739, 1.632], [3.145, 1.253, 6.505], [4.759, 7.174, 10.818], [8.671, 10.299, 8.24], [2.559, 3.271, 1.697], [8.316, 8.129, 2.101]], "Sn": [[9.511, 3.676, 3.093], [1.174, 8.18, 3.436], [7.393, 3.871, 8.101], [7.0, 0.671, 8.666], [6.322, 0.738, 3.116], [8.626, 9.344, 3.799], [10.321, 9.583, 7.041], [6.12, 3.686, 1.355], [5.865, 8.145, 5.083], [4.774, 5.281, 7.085], [0.773, 9.656, 0.059], [9.83, 4.62, 10.516], [7.685, 9.468, 0.644], [3.493, 2.637, 3.283], [1.501, 4.881, 8.366], [2.492, 7.857, 6.4]], "Zn": [[1.177, 5.34, 4.837], [7.899, 0.895, 5.868], [3.227, 10.581, 4.592], [7.762, 8.494, 8.083], [9.961, 6.943, 1.615], [7.291, 6.561, 2.925], [10.254, 7.157, 9.004], [0.562, 0.505, 3.02], [4.339, 3.044, 9.357], [4.928, 1.867, 6.227], [4.907, 9.772, 7.325], [7.036, 3.888, 4.981]]}}, "run_times": ["r²SCAN response to a field in our DFT code, 4 runs (99 to 104 atoms): 29 to 34 s each on one H100."]}